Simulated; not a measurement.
{"formula": "CuNiIO6", "space_group": "P4_2nm", "property": "orbital make-up of the electronic states", "method": {"name": "r²SCAN, with Löwdin's projections of the states", "program": "our DFT code", "known_error": "In our tests on 61 crystals, our DFT code and VASP agreed within 0.05 eV on a centre and 1 point on a share nine times in ten, but another choice of orbitals often changes a share by 10 to 60% of itself, and typically moves a centre by 0.1 eV, or by 0.3 for an early metal's d and 0.7 for a metal's p."}, "notes": ["Our DFT code projects the states on free atoms' orbitals, made orthogonal by Löwdin's method, and our own script averages over energy, so counts and shares are approximate.", "A shell's centre is the mean energy of the middle 80% of its filled states, over all its element's atoms, and its marks are the means around their 10% and 90% points. Its count includes its share of the bonds, so a formally empty shell has one too.", "What a shell has below the lowest energy that is counted, as in the 2s bands of N, O and F, is left out, so its count can be short.", "Energies are from the Fermi level, and states are counted down to −12 eV. A shell may have gaps between its marks, so its centre is a mean and needn't be a level. Weight in a distant band can pull a mark far out, and the centre too.", "Densities of states are of both spins, and are converged to about 5%, except beside narrow peaks and in dips. Those at the Fermi level are averaged over about 0.1 eV, so beside a steep edge they take in its tail.", "The rest of the states lies in shells that aren't named, such as most elements' outer s, or in no orbital, as between the atoms. Most metals' empty p shells aren't projected on, so their neighbours' counts and shares take in part of that weight.", "These states are calculated without spin–orbit coupling, which would split I 5p.", "The remaining notes are on the crystal's structure and ground state.", "r²SCAN binds monovalent Cu in oxides too weakly against divalent Cu and the metal, by about 0.1 eV for each Cu atom in our test against measurement. So it makes Cu₂O unstable against CuO and Cu, though the real one is stable.", "Without a U, r²SCAN can turn an insulating oxide or halide with moments into a metal.", "r²SCAN can give a metal moments that are too large, or that the real one lacks, and can choose the wrong order."], "caution": "Some of these results are doubtful; see the notes after them.", "values": {"filled_shells": {"Cu 3d": {"electrons_per_atom": 8.9, "centre_eV": -3.56, "lower_mark_eV": -5.7, "upper_mark_eV": -1.4}, "Ni 3d": {"electrons_per_atom": 8.1, "centre_eV": -1.89, "lower_mark_eV": -4.9, "upper_mark_eV": -0.4}, "I 5p": {"electrons_per_atom": 1.5, "centre_eV": -7.33, "lower_mark_eV": -8.2, "upper_mark_eV": -3.6}, "O 2p": {"electrons_per_atom": 4.9, "centre_eV": -3.62, "lower_mark_eV": -7.1, "upper_mark_eV": -1.0}}, "states_at_the_fermi_level_per_eV_per_atom": 0.039, "mean_states_per_eV_per_atom_in_ranges_from_the_fermi_level": {"−1.5 to 0 eV": 0.76, "−0.3 to 0 eV": 0.41, "0 to 0.3 eV": 0.046, "0 to 1.5 eV": 0.15}, "shares_at_the_fermi_level_percent": {"O 2p": 50, "Ni 3d": 35, "Cu 3d": 10, "I 5p": 1, "the rest": 4}, "states_at_the_fermi_level_per_eV_per_atom_of_its_element": {"Cu 3d": 0.034, "Ni 3d": 0.13, "I 5p": 0.003, "O 2p": 0.03}}, "structure": {"cell": {"a": 4.543, "c": 8.988}, "sites": [["Cu", "2a", 0, 0, 0], ["Ni", "2a", 0, 0, 0.3314], ["I", "2a", 0, 0, 0.6654], ["O", "4c", 0.1921, 0.1921, 0.8267], ["O", "4c", 0.1922, 0.1922, 0.5037], ["O", "4c", 0.2036, 0.2036, 0.1655]], "relaxed_in": "r²SCAN", "starting_structure": "a calculated one from the Alexandria database"}, "ground_state": {"method": "r²SCAN", "program": "our DFT code", "energy_above_hull_meV_per_atom": 4, "magnetic_order": "ferrimagnetic"}, "notes_on_the_results": {"notes": ["Averaged over about 0.1 eV, the curve that gives the ranges' means has 0.114 at its own Fermi level, so the figures at the Fermi level depend much on how the states are smeared and sampled.", "Within 1.5 eV of the Fermi level the density of states, per eV and atom and averaged over about 0.1 eV, is highest (1.03) at −1.05 eV. Within 1.5 eV of the Fermi level it is lowest (0.007) at +1.40 eV."]}, "run_times": {"this_property": ["Our DFT code, r²SCAN single point with density of states (18 atoms, 256 k-points, 1,800-point k-mesh for the density of states, spin-polarised): 2.9 min on 16 vCPUs (Intel Xeon)."]}}